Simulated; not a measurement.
{"formula": "RhPtGa4", "space_group": "P4/mmm", "property": "electric field gradients and quadrupole couplings", "method": {"name": "r²SCAN", "program": "dft", "known_error": "These runs use's own PAW data, which differ from the ground state's."}, "notes": ["The gradients are for atoms at rest. Vzz is the tensor's principal value of largest size. A coupling is the size of eQVzz/h, for the isotope's tabulated quadrupole moment Q (Stone, IAEA, INDC(NDS)-0833, 2021).", "Spin–orbit coupling is left out, which can move the gradients at and beside Pt. In our tests it moved some heavy elements' by next to nothing, and Bi's in Bi₂Se₃ by over half.", "We haven't compared a gradient at Pt with measurement, so the known error doesn't cover it."], "caution": "Some of these results are doubtful; see the notes after them.", "values": {"sites": {"Rh": {"Vzz_1e21_V_per_m2": -0.47, "asymmetry": 0.0}, "Pt": {"Vzz_1e21_V_per_m2": -1.16, "asymmetry": 0.0, "Vzz_axis": "along c"}, "Ga": {"Vzz_1e21_V_per_m2": -1.41, "asymmetry": 0.85, "isotope": "69Ga", "quadrupole_coupling_size_MHz": 5.81, "highest_NQR_line_MHz": 3.24}}}, "structure": {"cell": {"a": 4.139, "c": 5.969}, "sites": [["Rh", "1a", 0, 0, 0], ["Pt", "1d", 0.5, 0.5, 0.5], ["Ga", "4i", 0, 0.5, 0.2432]], "relaxed_in": "r²SCAN", "starting_structure": "a calculated one from the Alexandria database"}, "ground_state": {"method": "r²SCAN", "program": "dft", "energy_above_hull_meV_per_atom": 52, "magnetic_order": "none"}, "notes_on_the_results": {"notes": ["By Löwdin's projections in the DFT code, Pt's d orbitals hold 9.00 electrons, and dxy + dx²−y² − (dxz + dyz)/2 − dz² is +0.01, with z along the axis of Vzz. These counts move charge from anions to cations, so they compare only between sites with like neighbours, and to about 0.03 electron. A positive imbalance makes Vzz more positive, but uneven p orbitals, which aren't counted, often outweigh it.", "The gradient at Pt is what is left of large parts that cancel.", "At Rh and Ga, a coarser mesh of k-points may change the gradient by up to a quarter, or by 0.04 × 10²¹ V/m² where it is small.", "Where the asymmetry is near 1, Vzz's sign and axis say little."]}, "run_times": {"this_property": ["r²SCAN single point with electric field gradients (6 atoms, 3,872 k-points): 46 s on 4 vCPUs (Intel Xeon).", "r²SCAN single point with electric field gradients on a coarser k-mesh as a check (6 atoms, 1,792 k-points): 30 s on 4 vCPUs (Intel Xeon).", "r²SCAN single point (6 atoms, 864 k-points): 12 s on 4 vCPUs (AMD EPYC).", "Together these used 5.9 vCPU-minutes."]}}